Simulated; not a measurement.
{"formula": "NaLi2GdBi2", "space_group": "P-3m1", "property": "effective masses", "method": {"name": "r²SCAN without spin–orbit coupling or phonons, as the bare bands' conductivity masses, averaged over each edge's carriers at 300 K", "program": "The DFT code and BoltzTraP2 26.3.1", "known_error": "We have no test on magnets, whose masses depend strongly on the functional."}, "notes": ["A carrier's mass is the harmonic mean over directions.", "The distance to the next band is the least at one k-point, among the states within 0.1 eV of the edge.", "The masses are averaged over magnetic domains.", "The moments are held in their order, which a real crystal may have lost at 300 K. Another order, even of nearly the same energy, can halve or double a heavy mass.", "The remaining notes are on the crystal's structure and ground state.", "Without spin–orbit coupling, the gap in r²SCAN of a compound of Pb, Bi or Po can be far wider than the real one, as it is in PbTe and Bi₂Te₃.", "With spin–orbit coupling a gap in r²SCAN is usually too narrow, so it needn't be nearer the real one than the gap without.", "r²SCAN can choose the wrong magnetic order, or give one to a crystal that really has none."], "caution": "Some of these results are doubtful; see the notes after them.", "values": {"electron_mass_mₑ": 0.53, "electron_masses_by_direction_mₑ": {"in the ab plane": 0.4, "along c": 1.5}, "electron_density_of_states_mass_mₑ": 1.1, "effective_density_of_conduction_states_at_300_K_per_cm3": 3e+19, "distance_to_the_next_conduction_band_of_its_spin_eV": 0.0, "hole_mass_mₑ": 0.29, "hole_masses_by_direction_mₑ": {"in the ab plane": 1.1, "along c": 0.12}, "hole_density_of_states_mass_mₑ": 0.61, "effective_density_of_valence_states_at_300_K_per_cm3": 1.2e+19, "distance_to_the_next_valence_band_of_its_spin_eV": 0.22}, "structure": {"cell": {"a": 4.735, "c": 7.57}, "sites": [["Na", "1a", 0, 0, 0], ["Li", "2d", "1/3", "2/3", 0.1647], ["Gd", "1b", 0, 0, 0.5], ["Bi", "2d", "1/3", "2/3", 0.74]], "relaxed_in": "r²SCAN", "starting_structure": "a calculated one, made by putting other elements into a structure from the Materials Project or the Crystallography Open Database and relaxing it with the learned potential PET-OMat"}, "ground_state": {"method": "r²SCAN", "program": "dft", "energy_above_hull_meV_per_atom": 0, "magnetic_order": "antiferromagnetic"}, "notes_on_the_results": {"notes": ["Spin–orbit coupling, which is left out, takes much of r²SCAN's gap, so the real masses may be far from these, and even several times lighter.", "The magnetic cell is twice as large as the crystal's primitive cell. That folds the bands, so the next band can be the same one, brought from another wavevector."]}, "run_times": {"this_property": ["r²SCAN single point with band energies, 6 runs (12 atoms, 378 k-points, spin-polarised): from 29 s (bands at 259 k-points) to 59 s (bands at 320 k-points) on 16 vCPUs, summing to 4.0 min.", "BoltzTraP2, band interpolation and Boltzmann transport (12 atoms, 18 bands, 826 irreducible k-points): 39 s on 4 vCPUs (AMD EPYC).", "Together these used 67 vCPU-minutes."]}}